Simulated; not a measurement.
{"formula": "FeCl2", "space_group": "R-3m", "property": "the electronic and static permittivities, Born charges and optical vibrations at Γ", "method": {"name": "the dielectric response, starting from the crystal as relaxed in r²SCANh", "program": "our DFT code", "run_in": "PBEsol+U", "as_run": ["Perturbation theory here doesn't take r²SCANh with spin, so the crystal was relaxed again in PBEsol+U, with a U of 3.5 eV on Fe. Its cell is then 2.3% larger, and its gap on the k-mesh is 2.73 eV."], "in_general": "Perturbation theory gives the electronic permittivity and Born charges, without dispersion corrections. Where it can't take the ground state's functional, the crystal is relaxed in another. Harmonic vibrations give the ions' part. Against measurements, r²SCAN's electronic permittivity was typically 5% off (HSE06's 2%), at worst 31% high or 66% low, and the top frequency 3%. Across 120 crystals, r²SCAN's static permittivity was typically 4% off below 20, and 21% above. Our DFT code gives the electrons' response and force constants. A repeat uses VASP. Our own scripts take slopes where VASP gives only forces or Berry phases, impose symmetry and sum rules, find the modes, and apply Gonze and Lee's formulas.", "caveats": ["In our tests on other crystals, without a U, PBEsol's electronic permittivity was typically 10% above measurement, and more at narrow gaps."]}, "notes": ["Our DFT code calculated the response to a field and the vibrations at Γ by perturbation theory in PBEsol+U, for the relaxed crystal, in its magnetic order and averaged over that order's domains."], "values": {"electronic_permittivity": 3.42, "static_permittivity": 6.0, "refractive_index": 1.85, "birefringence": 0.292, "lowest_optical_vibration_at_Γ_in_cm⁻¹": 146, "highest_vibration_at_Γ_without_the_longitudinal_shift_in_cm⁻¹": 263, "highest_vibration_at_Γ_with_the_longitudinal_shift_in_cm⁻¹": 283}, "structure": {"cell": {"a": 3.586, "c": 18.257}, "sites": [["Fe", "3a", 0, 0, 0], ["Cl", "6c", 0, 0, 0.2584]], "relaxed_in": "r²SCANh", "starting_structure": "a calculated one from the Materials Project"}, "notes_on_the_results": {"notes": ["Perturbation theory here doesn't take r²SCANh with spin, so the crystal was relaxed again in PBEsol+U, with a U of 3.5 eV on Fe. Its cell is then 2.3% larger, and its gap on the k-mesh is 2.73 eV. In our tests on other crystals, without a U, PBEsol's electronic permittivity was typically 10% above measurement, and more at narrow gaps.", "Electronic permittivity ε∞, with the ions held: 3.77 in the plane of a and b and 2.72 along c, with a mean of 3.42. Well below the gap and above the vibrations, the mean gives a refractive index of 1.850, and the birefringence is 0.292, with the lower index for a field along c.", "Born charges in e, as means over directions: Fe +2.03 (principal values +1.15, +2.48 and +2.48), Cl −1.02 (principal values −1.24, −1.24 and −0.57).", "Static permittivity, with the ions free and the cell held: 7.48 in the plane of a and b and 3.16 along c, with a mean of 6.04. Of the 2.62 that the ions add to the mean, 2.47 comes from the vibration at 194 cm⁻¹ (kinetic energy 56% Fe and 44% Cl). The polar vibrations' mean frequency, weighted by what each adds and taken over inverse squares, is 196 cm⁻¹.", "Optical vibrations at Γ, without the longitudinal shift, in cm⁻¹: 146 (×2), 194* (×2), 233, 263*. Those marked * are infrared-active. The lowest one's kinetic energy is 100% Cl, and the highest one's 56% Fe and 44% Cl. With the field that a long polar wave brings, the highest frequency in any direction is 283 cm⁻¹."]}, "run_times": {"this_calculation": ["Our DFT code, PBEsol+U single point, 4 runs (12 atoms, spin-polarised): from 4 s (3×3×3 k-mesh, light settings) to 8 s (36 k-points) on 4 vCPUs (AMD EPYC), summing to 22 s.", "Our DFT code, PBEsol+U search for the lowest filling of the orbitals, 2 runs (12 atoms, 8 k-points, spin-polarised, light settings): 3 to 12 s each on 4 vCPUs (AMD EPYC).", "Our DFT code, PBEsol+U relaxation, 2 runs (12 atoms, spin-polarised): 14 s (144 k-points, 2 steps) and 39 s (36 k-points, 19 steps) on 16 vCPUs (AMD EPYC).", "Our DFT code, PBEsol+U single point with band energies, 2 runs (12 atoms, 144 k-points, spin-polarised): 13 s (bands at 5 k-points) and 23 s (bands at 85 k-points) on 16 vCPUs (Intel Xeon).", "Our DFT code, PBEsol+U DFPT Γ-point phonons, permittivity and Born charges with their ground state (12 atoms, 60 k-points, 96-point k-mesh for the field's response in a reduced basis, spin-polarised): 19 min on 16 vCPUs (Intel Xeon).", "Together these used 5.5 vCPU-hours."]}}